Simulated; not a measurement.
{"formula": "C11H14BrNO3", "space_group": "P2_1", "property": "refractive index and optical absorption", "method": {"name": "r²SCAN+rVV10 by independent particles, moved to HSE06's gap, without excitons, local fields, phonons or spin–orbit coupling", "program": "dft", "known_error": "In our tests on three crystals of molecules or rare-gas atoms the refractive index was 6 to 9% too high, partly because their relaxed cells are denser than the measured ones."}, "notes": ["The onsets rest on HSE06's gap, which is too narrow in such crystals, and leave out excitons, which lower a real edge and so take back much of that error, or reverse it. In our two tests, that gap lay 0.3 and 0.4 eV above the measured edge of absorption.", "Coordinates of k are in the reciprocal axes of the conventional cell.", "The remaining notes are on the crystal's structure and ground state.", "In a crystal of molecules, the gap in r²SCAN+rVV10 was typically 35 to 45% narrower than by G₀W₀ in our tests."], "values": {"refractive_index_at_long_wavelengths": 1.63, "electronic_permittivity": 2.67, "refractive_index_at_589_nm": 1.65, "refractive_index_at_589_nm_by_polarisation": {"nearly perpendicular to the bc plane": 1.61, "along b": 1.65, "at 6° from c": 1.7}, "birefringence_at_long_wavelengths": 0.081, "birefringence_at_589_nm": 0.091, "abbe_number": 47, "onset_of_direct_absorption_at_1_per_μm_eV": 5.76, "onset_above_band_gap_eV": 0.03, "onset_of_direct_absorption_at_10_per_μm_eV": 5.76, "direct_absorption_at_589_nm_per_μm": 0, "efficiency_of_an_ideal_solar_cell_0.5_μm_thick_by_direct_absorption_percent": 0.0}, "structure": {"cell": {"a": 9.877, "b": 5.746, "c": 11.306, "beta": 114.67}, "sites": [["C", "2a", 0.0332, 0, 0.1817], ["C", "2a", 0.0504, 0.7428, 0.214], ["C", "2a", 0.09, 0.0348, 0.6973], ["C", "2a", 0.1769, 0.06, 0.8442], ["C", "2a", 0.1788, 0.0848, 0.6184], ["C", "2a", 0.2017, 0.6518, 0.2339], ["C", "2a", 0.2553, 0.3215, 0.6504], ["C", "2a", 0.2908, 0.2507, 0.8776], ["C", "2a", 0.3287, 0.3648, 0.7939], ["C", "2a", 0.366, 0.337, 0.5867], ["C", "2a", 0.4318, 0.5659, 0.5997], ["H", "2a", 0.041, 0.8609, 0.6729], ["H", "2a", 0.048, 0.0316, 0.0927], ["H", "2a", 0.0768, 0.5602, 0.8317], ["H", "2a", 0.0732, 0.9261, 0.448], ["H", "2a", 0.1173, 0.098, 0.2611], ["H", "2a", 0.1694, 0.4548, 0.6048], ["H", "2a", 0.2102, 0.4656, 0.2539], ["H", "2a", 0.2205, 0.6826, 0.1468], ["H", "2a", 0.2304, 0.898, 0.892], ["H", "2a", 0.2653, 0.9496, 0.6437], ["H", "2a", 0.2871, 0.7431, 0.3157], ["H", "2a", 0.3076, 0.2973, 0.483], ["H", "2a", 0.4137, 0.499, 0.8289], ["H", "2a", 0.4544, 0.2072, 0.6284], ["O", "2a", 0.0263, 0.7028, 0.3305], ["O", "2a", 0.0615, 0.1077, 0.885], ["O", "2a", 0.0868, 0.0836, 0.4835], ["N", "2a", 0.4811, 0.7515, 0.6123], ["Br", "2a", 0.3811, 0.327, 0.0581]], "relaxed_in": "r²SCAN+rVV10", "starting_structure": "a measured one from the Crystallography Open Database"}, "ground_state": {"method": "r²SCAN+rVV10", "program": "dft", "energy_above_hull_meV_per_atom": 271, "magnetic_order": "none"}, "notes_on_the_results": {"notes": ["Every transition is moved up by 1.04 eV, which makes the least direct gap 5.76 eV, as in HSE06. The band gap in HSE06 is 5.73 eV, and without phonons nothing is absorbed between the two.", "The transition across r²SCAN+rVV10's least direct gap, at a point near k = (0.2, 0.37, −0.38), is weak: its Kane energy 2|p|²/m is 0.42 eV, as a mean over polarisations. The first transition at that point whose mean Kane energy is 1 eV or more lies 2.54 eV higher. But absorption is strong just above that gap, so the transition across the least direct gap doesn't describe the edge.", "The polarisations' onsets lie close together: their spread, from where one reaches 1 per μm to where all do, is 0.01 eV.", "Up to 13 eV, the mean ε₂, smoothed by 0.1 eV, has peaks of 2.1 at 6.0 eV, 0.52 at 7.0 eV, 2.6 at 9.6 eV and 2.7 at 11.1 eV.", "The remaining notes are on the crystal's structure and ground state.", "Its volume ends 6% smaller than in the measured structure from which it began. The calculation leaves out thermal and zero-point expansion."]}, "run_times": {"this_property": ["HSE06 single point with band energies (60 atoms, 12 k-points, bands at 10 k-points): 46 s on 16 vCPUs (AMD EPYC).", "r²SCAN+rVV10 single point with independent-particle optics (60 atoms, 36 k-points, 18-point k-mesh for the optics, 231 bands, k·p interpolation between the k-points): 36 s on 16 vCPUs (AMD EPYC).", "r²SCAN+rVV10 single point with independent-particle optics (60 atoms, 36 k-points, 1 k-point for the optics, 97 empty bands): 94 s on 16 vCPUs (Intel Xeon).", "Together these used 47 vCPU-minutes."]}}